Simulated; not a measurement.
{"formula": "NaNd2OsO6", "space_group": "P2_1/c", "property": "surface energy and band edges", "of": {"face": "(1 1 -3)", "termination": "O, with 2 O at 0.47 Å beneath it as cut"}, "method": {"name": "r²SCAN on a slab, with HSE06 for the band edges that are marked so", "program": "our DFT code", "known_error": "Magnets with a gap are untested, and on ten faces of other crystals ionisation energies were on average 0.8 eV too low in r²SCAN and 0.4 eV off in HSE06, and up to 1.7 and 1.1 too low."}, "notes": ["The slab was started in the crystal's magnetic order, and no other was tried at the face.", "The band edges are the crystal's own, and leave out the face's states in the gap.", "The moments are sizes, for each element's outermost atoms, however deep those lie. Each is within a sphere whose radius is about 0.4 of its atom's shortest bond, so a change in that bond at the face changes the value by that alone.", "The cut isn't flat, but goes round some atoms.", "The cut breaks 13.0 Nd–O (2.34 to 2.90 Å), 6.5 Na–O (2.26 to 2.31 Å) and 2.2 Os–O (1.96 Å) bonds per nm², for the two new faces together.", "The slab's atoms weren't shaken in DFT, so any distortion that orders the orbitals at the face may have been missed. In our tests with a U on six faces whose ions have a choice of orbitals, shaking lowered two surface energies, by 12 and 23%.", "The band edges leave out the 4f levels of Nd, which may really lie in the gap and set the ionisation energy or the affinity.", "The slab is bare and stoichiometric. A learned potential (PET-OMat) chose its cut and starting positions, from which r²SCAN relaxed it, with its middle held. A reconstruction may have been missed.", "The remaining notes are on the crystal's structure and ground state.", "Nd is calculated as trivalent, with its 4f electrons held in the core, so their moment and levels are left out. Its PAW file is pslibrary's, regenerated with an added f projector that was set by agreement with VASP.", "With spin–orbit coupling a gap in r²SCAN is usually too narrow, so it needn't be nearer the real one than the gap without.", "The ground state's values with spin–orbit coupling are our DFT code's without it, plus the changes that VASP finds in r²SCAN, since our DFT code can't add it with our PAW files that hold 4f electrons in the core.", "The magnetic orders were compared without spin–orbit coupling, which is strong on Os, and can change which is lowest.", "r²SCAN can choose the wrong magnetic order, or give one to a crystal that really has none."], "caution": "The crystal's structure or ground state is in some doubt; see the notes after the results.", "values": {"surface_energy_J_per_m2": 1.19, "ionisation_energy_eV": 4.91, "electron_affinity_eV": 3.45, "ionisation_energy_hse06_eV": 5.77, "electron_affinity_hse06_eV": 3.09, "gap_at_face_eV": 0.75, "filled_surface_states_above_valence_top_eV": 0.57, "empty_surface_states_below_conduction_bottom_eV": 0.14, "tensile_surface_stress_averaged_over_directions_N_per_m": 0.4, "outer_atoms_move_out_from_slab_middle_A": {"O": -0.18}, "moment_within_spheres_of_topmost_atoms_μB": {"Os": 1.18}, "their_moment_within_spheres_in_the_crystal_μB": {"Os": 1.37}}, "structure": {"cell": {"a": 5.52, "b": 5.935, "c": 9.6, "beta": 124.08}, "sites": [["Na", "2a", 0, 0, 0], ["Nd", "4e", 0.2259, 0.0716, 0.7471], ["Os", "2d", 0.5, 0, 0.5], ["O", "4e", 0.1564, 0.1742, 0.4486], ["O", "4e", 0.2678, 0.7189, 0.433], ["O", "4e", 0.3864, 0.0481, 0.2684]], "relaxed_in": "r²SCAN", "starting_structure": "a measured one from the Crystallography Open Database", "slab": {"atoms": 120, "thickness_A": 16.9, "surface_cell": {"a": 8.11, "b": 11.42, "gamma": 87.5}}}, "ground_state": {"method": "r²SCAN", "program": "our DFT code", "energy_above_hull_meV_per_atom": 0, "magnetic_order_without_4f_moments": "antiferromagnetic"}, "notes_on_the_results": {"notes": ["The values leave out spin–orbit coupling, which takes the crystal's gap from 1.45 to 1.33 eV, and can move both band edges.", "The remaining notes are on the crystal's structure and ground state.", "The ground state's band edges weren't searched for again with spin–orbit coupling, so its gap with that may be too wide.", "Without a U, the gap in r²SCAN of a compound with moments on an open d shell can be several times too narrow."]}, "run_times": {"this_property": ["The learned potential PET-OMat, first guess at the structure, which DFT may not use (20 atoms): 9 s on 4 vCPUs (AMD EPYC).", "The learned potential PET-OMat, screening and relaxations of candidate slabs, 4 runs: from 1.9 min (at most 96 atoms, 1 face) to 8.6 min (at most 96 atoms, 14 faces) on 16 vCPUs (AMD EPYC), summing to 18 min.", "Our DFT code, r²SCAN relaxation in a fixed cell, 8 runs (spin-polarised, cell with vacuum): from 66 s (40 atoms, 9 k-points, 6 steps) to 4.6 min (120 atoms, 6 k-points, 6 steps) on 16 vCPUs (Intel Xeon), summing to 18 min.", "Our DFT code, r²SCAN single point, 22 runs (spin-polarised): from 20 s (20 atoms, 4×4×4 k-mesh) to 20 min (60 atoms, 100 k-points, cell with vacuum) on 16 vCPUs (Intel Xeon), summing to 66 min.", "Our DFT code, r²SCAN single point (120 atoms, 50 k-points, spin-polarised, cell with vacuum): 42 min on 32 vCPUs (Intel Xeon).", "Our DFT code, r²SCAN single point with band energies, 5 runs (spin-polarised): from 9 s (20 atoms, 36 k-points, bands at 1 k-point) to 5.5 min (120 atoms, 12 k-points, bands at 17 k-points, cell with vacuum) on 16 vCPUs (Intel Xeon), summing to 18 min.", "Our DFT code, HSE06 single point with band energies (20 atoms, 36 k-points, bands at 5 k-points, spin-polarised): 8.7 min on 16 vCPUs (Intel Xeon).", "Our DFT code, HSE06 single point (80 atoms, 4 k-points, spin-polarised, cell with vacuum): 2.8 h on 32 vCPUs (Intel Xeon).", "Our DFT code, HSE06 single point, 3 runs (40 atoms, spin-polarised, cell with vacuum): from 26 min (6 k-points) to 41 min (9 k-points) on 16 vCPUs (Intel Xeon), summing to 95 min.", "Together these used 173 vCPU-hours.", "These runs were for 6 cuts of its faces together."]}}